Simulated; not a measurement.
{"material": "amorphous SiO₂/largely crystalline HfO₂ with an oxide layer of 75% Gd and 25% Ba", "family": "dipole layers between amorphous silica and largely crystalline hafnia", "design": {"dopant": "Ba", "codopant": "Gd", "share": 75}, "added_cations_1e14_per_cm2": {"Ba": 1.81, "Gd": 5.44}, "method": "Learned potentials made this structure. NEP89 quenched the two films, and PET-MAD relaxed them, and then, with every mass set to 25 u, melted the middle of the stack at 5000 K, held it at 3200 K for 4.5 ps, cooled it to 1400 K in 9 ps and then to 100 K, and relaxed it. r²SCAN in VASP at 420 eV (PAW, Γ point, dipole correction) then relaxed it for up to 12 steps, towards 0.12 eV/Å. Atoms tagged 0 stayed where the potentials put them, and those tagged 2 moved as one body. A threshold shift is the vacuum step of a blank, which is the same stack with a layer of HfO₂, less this stack's. The learned potential is poor for open 4f shells, so it melted Y in place of Gd, and only the DFT relaxation tells the two apart. There Gd is trivalent, with its 4f electrons held in the core, so their levels are left out of the gap. Our DFT code has no PAW file of Eu, Gd or Yb with 4f in the core, so VASP calculated these cells. The undoped ones are our DFT code's.", "check_against_measurements": "This method missed its check: for six elements, differences between mean shifts were 0.32 V off, where 0.25 was allowed and predicting no change gives 0.44. That supports a large change's direction, and not its size. The other quantities are unchecked. No measured shift was compared for Ba. Measured with Gd alone, in other stacks: about −0.35 V from a cap of unknown dose, though +0.11 V without the gate's silicon overlayer (Caraveo-Frescas et al., Applied Physics Letters, 2012).", "limits": "There is no silicon channel, gate metal or fixed charge, and the layer was put at the interface by hand. The potentials have no explicit long-range electrostatics. PET-MAD's energies favour large dipoles more than r²SCAN's do, so it probably exaggerates differences between layers. The slab's free faces can set its gap. The melt's height is fixed by an assumed volume for each oxide, which the added thickness mostly repeats.", "note": "This is one small glass. Its step scatters from glass to glass by 0.6 to 1.2 V, depending on the layer, so only the mean of many is a prediction. A state's shares are of its weight inside VASP's PAW spheres, and another division would give other shares.", "zero_of_the_shifts": "The blank only adds HfO₂ to HfO₂, which should shift nothing, yet its vacuum step lies 0.26 ± 0.05 V from that of the stack with no layer, for an unknown cause. So the zero of these shifts is unsure by about that much, and those from the blank were mostly more negative than the measured ones.", "threshold_shift_of_all_cells_V": {"mean": -0.857, "standard_error": 0.074, "cells": 128, "mean_from_the_stack_with_no_layer": -0.592}, "r2SCAN": {"vacuum_step_hafnia_less_silica_eV": -0.792, "slab_gap_eV": 3.971, "highest_filled_state_shares": {"Si": 0.01, "O": 0.93, "Hf": 0.0, "Ba": 0.0, "Gd": 0.06}, "lowest_empty_state_shares": {"Si": 0.0, "O": 0.14, "Hf": 0.86, "Ba": 0.0, "Gd": 0.0}, "threshold_shift_V": -0.626, "largest_force_left_eV_per_angstrom": 0.664, "dopants": {"Ba": {"effective_coordination_number": 7.29, "oxygen_bond_angstrom": 2.788, "share_of_its_oxygens_on_Si": 0.47, "share_of_its_oxygens_on_Hf": 0.6}, "Gd": {"effective_coordination_number": 5.51, "oxygen_bond_angstrom": 2.3, "share_of_its_oxygens_on_Si": 0.35, "share_of_its_oxygens_on_Hf": 0.65}}, "Si_O_Si_bridges": 44, "oxygens_on_one_Si": 8, "O_O_bonds": 0}, "structure_from_the_learned_potentials": {"cell_angstrom": [10.5, 10.5, 29.0], "elements": "Si O O Si Si Si Si O O Si Si O Si O O O O O O Si O O Si O O O O Si O Si O Si O O O O O O Si O O O Si O Si O Si Si O Si O Si Si O O Si O O O O O O O Si O Si O O O O O O O O O Hf Hf Hf O O O Hf O Hf O Hf O Hf Hf Hf O O O Hf O O Hf Hf O O Hf Hf O O O Hf O O Hf O O Hf O O O O O Hf Hf O O Hf O O Hf O O Hf Hf O O O O O O O O O O O Hf O O O O O O O Ba O Gd O Gd O Gd Gd Gd O O Ba O Gd O", "tags": "0001100000110101011101100110010111110111010011111000110111100100101010101212122222122221221121121121212111221112112121221122122221112112112111221111111111111111111", "positions_angstrom": [[0.76, 0.581, 5.721], [4.452, 4.374, 7.887], [8.65, 3.185, 6.61], [7.362, 5.815, 13.394], [6.283, 6.92, 10.516], [4.683, 7.5, 6.42], [5.706, 1.906, 5.813], [0.191, 9.733, 6.428], [2.17, 0.05, 5.068], [8.631, 1.666, 6.021], [4.449, 9.221, 10.64], [3.209, 8.223, 10.228], [9.533, 9.768, 7.57], [2.744, 5.128, 15.294], [4.379, 6.017, 5.808], [3.579, 4.362, 13.088], [1.183, 1.844, 6.646], [1.352, 0.526, 10.731], [7.419, 3.189, 10.035], [7.984, 0.253, 12.316], [5.341, 3.475, 5.549], [5.063, 9.879, 9.28], [9.076, 3.303, 9.987], [3.704, 10.429, 7.324], [3.813, 7.754, 7.776], [5.395, 2.946, 11.852], [7.338, 9.435, 12.904], [9.352, 4.511, 7.214], [2.787, 3.875, 5.91], [2.375, 5.37, 13.696], [4.206, 8.718, 5.43], [10.074, 4.015, 12.989], [10.203, 9.878, 9.041], [9.713, 1.84, 9.689], [10.16, 2.934, 14.176], [7.002, 0.951, 11.209], [7.197, 1.58, 5.271], [4.922, 6.268, 9.864], [3.19, 4.367, 8.971], [2.488, 6.936, 13.432], [8.646, 0.603, 7.263], [2.852, 2.05, 12.305], [1.56, 3.396, 6.858], [2.054, 3.38, 8.403], [3.617, 7.039, 9.216], [8.787, 4.934, 13.4], [3.806, 3.282, 11.875], [2.349, 0.517, 12.036], [3.413, 3.938, 10.486], [7.62, 7.162, 7.569], [9.89, 1.242, 5.028], [4.726, 0.668, 8.354], [6.202, 2.215, 10.617], [3.748, 10.227, 11.687], [8.622, 8.436, 7.566], [10.299, 0.446, 10.254], [7.263, 6.973, 9.189], [4.928, 1.77, 9.656], [4.74, 10.402, 18.023], [9.582, 4.357, 8.81], [0.354, 4.46, 6.579], [2.538, 5.861, 9.028], [4.675, 0.869, 5.094], [4.265, 4.461, 6.263], [9.417, 10.392, 11.514], [3.661, 10.243, 5.698], [6.385, 4.779, 14.167], [8.454, 5.859, 6.985], [1.508, 10.46, 13.294], [5.608, 1.663, 7.43], [6.968, 6.158, 11.802], [6.298, 7.531, 6.682], [4.446, 3.425, 18.149], [6.551, 1.644, 23.97], [7.844, 5.392, 19.509], [5.113, 1.643, 22.444], [6.044, 1.797, 17.689], [10.369, 5.139, 22.44], [6.225, 10.392, 22.157], [8.996, 5.137, 23.908], [3.7, 6.899, 21.965], [10.363, 1.643, 22.441], [2.461, 5.288, 19.615], [5.111, 8.644, 22.45], [3.698, 10.396, 21.962], [7.698, 10.392, 23.542], [8.958, 3.383, 21.957], [6.218, 8.802, 18.422], [7.701, 6.891, 23.542], [7.702, 3.388, 23.54], [2.201, 0.164, 18.551], [7.298, 8.442, 16.785], [3.74, 8.648, 23.922], [3.573, 6.904, 19.673], [10.181, 5.115, 20.3], [8.951, 6.893, 21.958], [3.697, 10.325, 19.894], [8.784, 10.23, 19.824], [1.299, 8.644, 23.969], [2.397, 7.26, 17.838], [2.448, 6.893, 23.547], [8.839, 3.524, 19.753], [6.234, 3.391, 22.149], [9.772, 1.607, 20.212], [10.007, 7.336, 18.041], [3.476, 3.545, 19.861], [0.985, 3.391, 22.149], [6.557, 5.139, 23.97], [0.558, 1.59, 18.259], [1.794, 2.705, 19.257], [5.132, 7.028, 18.283], [2.45, 3.391, 23.543], [7.339, 1.349, 16.25], [1.498, 9.37, 16.474], [0.978, 6.893, 22.156], [4.985, 8.774, 20.257], [0.976, 10.394, 22.156], [9.138, 6.856, 19.842], [2.446, 10.394, 23.546], [8.992, 8.643, 23.912], [7.87, 7.098, 14.247], [9.019, 7.294, 16.058], [3.741, 1.644, 23.918], [3.707, 3.39, 21.961], [3.164, 0.227, 16.568], [6.226, 6.894, 22.159], [1.305, 5.14, 23.969], [10.362, 8.644, 22.442], [5.118, 5.14, 22.445], [8.639, 5.39, 16.451], [6.298, 3.705, 16.579], [10.216, 8.668, 20.316], [8.948, 10.394, 21.955], [4.908, 5.163, 20.321], [7.116, 0.222, 18.836], [6.552, 8.642, 23.972], [4.533, 1.634, 20.303], [7.716, 8.361, 19.692], [1.299, 1.646, 23.971], [9.371, 9.35, 15.093], [1.078, 8.752, 18.418], [9.715, 3.095, 17.972], [3.745, 5.142, 23.914], [8.992, 1.638, 23.915], [2.424, 8.606, 19.995], [5.708, 8.323, 11.116], [1.313, 1.538, 16.378], [9.744, 3.689, 11.425], [10.384, 7.872, 12.946], [7.073, 2.932, 19.054], [6.092, 4.99, 18.395], [8.358, 1.128, 13.639], [7.282, 9.912, 15.014], [4.407, 1.734, 16.0], [8.136, 3.561, 15.461], [4.592, 3.759, 15.282], [0.022, 0.696, 14.727], [0.337, 6.973, 15.334], [10.041, 10.289, 18.272], [0.979, 5.009, 17.441], [0.954, 4.895, 13.017], [2.542, 7.672, 15.603], [3.994, 9.304, 15.552]]}, "structure_after_r2SCAN": {"cell_angstrom": [10.5, 10.5, 29.0], "elements": "Si O O Si Si Si Si O O Si Si O Si O O O O O O Si O O Si O O O O Si O Si O Si O O O O O O Si O O O Si O Si O Si Si O Si O Si Si O O Si O O O O O O O Si O Si O O O O O O O O O Hf Hf Hf O O O Hf O Hf O Hf O Hf Hf Hf O O O Hf O O Hf Hf O O Hf Hf O O O Hf O O Hf O O Hf O O O O O Hf Hf O O Hf O O Hf O O Hf Hf O O O O O O O O O O O Hf O O O O O O O Ba O Gd O Gd O Gd Gd Gd O O Ba O Gd O", "tags": "0001100000110101011101100110010111110111010011111000110111100100101010101212122222122221221121121121212111221112112121221122122221112112112111221111111111111111111", "positions_angstrom": [[0.76, 0.581, 5.721], [4.452, 4.374, 7.887], [8.65, 3.185, 6.61], [7.408, 5.923, 13.293], [6.306, 6.924, 10.48], [4.683, 7.5, 6.42], [5.706, 1.906, 5.813], [0.191, 9.733, 6.428], [2.17, 0.05, 5.068], [8.631, 1.666, 6.021], [4.5, 9.233, 10.605], [3.234, 8.264, 10.199], [9.533, 9.768, 7.57], [2.735, 5.544, 15.03], [4.379, 6.017, 5.808], [3.531, 4.458, 12.97], [1.183, 1.844, 6.646], [1.445, 0.618, 10.629], [7.4, 3.219, 9.952], [8.029, 0.356, 12.135], [5.341, 3.475, 5.549], [5.129, 9.872, 9.239], [9.055, 3.301, 9.942], [3.704, 10.429, 7.324], [3.813, 7.754, 7.776], [5.425, 2.958, 11.807], [7.449, 9.505, 12.72], [9.352, 4.511, 7.214], [2.787, 3.875, 5.91], [2.358, 5.574, 13.432], [4.206, 8.718, 5.43], [10.083, 4.06, 12.904], [10.261, 9.896, 9.01], [9.742, 1.874, 9.58], [10.29, 2.98, 14.066], [7.03, 0.939, 10.977], [7.197, 1.58, 5.271], [4.935, 6.277, 9.842], [3.187, 4.372, 8.964], [2.465, 7.102, 12.991], [8.646, 0.603, 7.263], [2.9, 2.066, 12.311], [1.56, 3.396, 6.858], [2.054, 3.38, 8.403], [3.62, 7.049, 9.219], [8.721, 4.855, 13.385], [3.832, 3.308, 11.857], [2.421, 0.545, 11.957], [3.432, 3.924, 10.454], [7.62, 7.162, 7.569], [9.89, 1.242, 5.028], [4.726, 0.668, 8.354], [6.188, 2.235, 10.538], [3.829, 10.281, 11.621], [8.622, 8.436, 7.566], [10.39, 0.522, 10.168], [7.273, 6.988, 9.159], [4.871, 1.779, 9.628], [4.892, 10.718, 17.653], [9.582, 4.357, 8.81], [0.354, 4.46, 6.579], [2.537, 5.871, 9.037], [4.675, 0.869, 5.094], [4.265, 4.461, 6.263], [9.515, 10.513, 11.44], [3.661, 10.243, 5.698], [6.215, 5.216, 14.07], [8.454, 5.859, 6.985], [1.572, 10.382, 13.157], [5.608, 1.663, 7.43], [7.104, 6.176, 11.672], [6.298, 7.531, 6.682], [4.389, 4.295, 17.548], [6.728, 2.129, 23.518], [7.967, 5.803, 19.312], [5.29, 2.128, 21.992], [6.225, 2.119, 17.436], [10.545, 5.623, 21.988], [6.402, 10.876, 21.705], [9.172, 5.622, 23.456], [3.876, 7.383, 21.513], [10.54, 2.127, 21.989], [2.6, 5.795, 19.328], [5.287, 9.129, 21.998], [3.874, 10.881, 21.51], [7.875, 10.876, 23.09], [9.134, 3.867, 21.505], [6.355, 9.214, 18.117], [7.878, 7.375, 23.09], [7.878, 3.872, 23.088], [2.344, 0.594, 18.162], [7.362, 8.769, 16.484], [3.916, 9.133, 23.47], [3.749, 7.367, 19.277], [10.358, 5.565, 19.834], [9.128, 7.377, 21.506], [3.849, 10.771, 19.476], [8.985, 10.678, 19.399], [1.476, 9.128, 23.517], [2.546, 7.748, 17.421], [2.625, 7.377, 23.095], [9.001, 3.985, 19.368], [6.411, 3.876, 21.697], [9.983, 2.072, 19.783], [10.167, 7.782, 17.669], [3.686, 4.091, 19.395], [1.161, 3.875, 21.697], [6.733, 5.623, 23.518], [0.789, 2.058, 17.888], [1.985, 3.214, 18.856], [5.276, 7.51, 17.904], [2.627, 3.875, 23.091], [7.578, 1.59, 16.102], [1.578, 9.811, 16.036], [1.154, 7.377, 21.704], [5.136, 9.223, 19.883], [1.152, 10.878, 21.704], [9.265, 7.28, 19.434], [2.623, 10.878, 23.094], [9.168, 9.127, 23.46], [8.095, 7.216, 13.986], [9.074, 7.648, 15.782], [3.918, 2.128, 23.466], [3.883, 3.874, 21.509], [3.35, 0.603, 16.209], [6.403, 7.378, 21.706], [1.481, 5.625, 23.517], [10.539, 9.128, 21.99], [5.294, 5.625, 21.993], [8.441, 5.852, 16.479], [6.493, 3.863, 16.331], [10.4, 9.133, 19.873], [9.124, 10.878, 21.503], [5.087, 5.65, 19.887], [7.24, 0.634, 18.587], [6.728, 9.126, 23.52], [4.717, 2.132, 19.712], [7.912, 8.805, 19.307], [1.476, 2.131, 23.519], [9.311, 9.551, 14.875], [1.222, 9.183, 18.024], [9.848, 3.499, 17.497], [3.922, 5.626, 23.462], [9.168, 2.122, 23.463], [2.595, 9.069, 19.582], [5.725, 8.309, 11.105], [1.597, 1.946, 16.06], [9.726, 3.672, 11.368], [10.267, 8.006, 12.606], [7.242, 3.371, 18.711], [6.397, 5.54, 17.85], [8.283, 1.324, 13.396], [7.161, 10.243, 14.774], [4.622, 2.038, 15.818], [8.485, 3.746, 15.585], [4.619, 4.147, 15.226], [0.147, 0.749, 14.661], [0.358, 7.263, 15.009], [10.204, 10.776, 17.818], [1.192, 5.488, 17.206], [0.901, 5.036, 12.861], [2.619, 8.071, 15.105], [4.152, 9.702, 15.13]]}, "run_times": ["melt and quench of 2 cells with the learned potential PET-MAD, 64 runs (163 atoms): 2,073 to 5,103 s each on 4 vCPUs (AMD EPYC, Intel Xeon).", "r²SCAN relaxation in VASP, 128 runs (163 atoms): 1,079 to 4,768 s each on 16 vCPUs (AMD EPYC, Intel Xeon).", "HSE06 single point in VASP, 4 runs (163 atoms): 1,829 to 2,457 s each on 16 vCPUs (AMD EPYC, Intel Xeon)."]}